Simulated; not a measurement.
{"formula": "Nb2C", "space_group": "P-3m1", "property": "barrier to an atom's migration", "of": {"atom": "Nb", "mechanism": "vacancy", "path": "the easiest that leads in all three directions"}, "method": {"name": "r²SCAN in a supercell, on paths from nudged elastic bands in the learned potential PET-MAD", "program": "The DFT code, with UPET 0.3.1 and ASE 3.30 for the paths", "known_error": ""}, "notes": ["The barrier is the least energy, above the lowest form of one isolated vacancy, at which the hops that were found join into one network in three directions. The energy to make the vacancy, its binding to other defects, and zero-point motion are left out.", "The supercell has 54 atoms and repeats every 9.4 Å, with the crystal's lattice held. The vacancy is neutral, since the crystal is a metal.", "The potential's own figures and the size corrections come from structures that the learned potential PET-MAD relaxed and DFT didn't. The potential was trained on r²SCAN.", "Each energy has its own size correction, for the strain between the defect and its periodic copies, which the potential finds in a cell of 324 atoms.", "The search follows a limited number of forms and hops, and can miss a lower path.", "Fixed settings of the search for hops, unless a run says otherwise: BFGS relaxes the defect's forms to 0.015 eV/Å or for 150 steps, whichever comes first. Each hop is first relaxed halfway along, in up to 5 of the roomiest ways past the atoms in between. Only hops that may bear on a barrier, and a few more, get a band, by one of those ways. Another way gets one only if its middle lies below that band's top, so a lower way can be missed. A band starts with 5 to 9 images between its ends, and has springs of 1 eV/Å² and the improved tangent. FIRE moves it to 0.3 eV/Å or for 25 steps, and then, with its top image climbing and looser limits for the others, to 0.04 eV/Å or for 80 steps. A band that passes a resting place is split there. A top image that hasn't settled is then moved on its own, by BFGS. A hop is given up if its ends relax to other places, if over 0.12 eV/Å is left on its top image, or if an atom jumps over 2.2 Å between images. In a larger cell BFGS relaxes each form and saddle to 0.01 eV/Å or for 110 steps, with a saddle kept from moving along its unstable mode, or along its band if none is found. It counts as lost there if its fastest atom's distance to one of its 4 nearest neighbours changes by over 0.3 Å. Any band still running 120 minutes into the search is stopped, and so is any relaxation at 180 minutes.", "Fixed settings of the denser bands in PET-MAD: up to 12 hops that still have no saddle, and may decide the easiest path or the barrier that was asked for, get such bands from two starts, and keep the lower. Those have 7 to 35 images between their ends, whatever number the run has set, and springs of 5 eV/Å². FIRE moves them whole for up to 250 steps, and only then do their top images climb, by BFGS. They are given up 220 minutes into the search, and in this potential the search's other two limits on time are 180 minutes longer than usual.", "Fixed settings of DFT's correction of a hop: it takes up to 10 quasi-Newton steps, which start from the potential's force constants and move no atom over 0.2 Å. They end once the next is predicted to change the energy by under 0.02 eV, or 0.06 after the last that is allowed, and that change is added. A saddle whose first forces reach 0.15 eV/Å (rms) is also tested by a step off it, if any step is left.", "The remaining notes are on the crystal's structure and ground state.", "A real form can lie above another if it is made at high pressure or temperature. DFT can also misrank two forms, as r²SCAN puts rutile above anatase, and hcp Co above bcc."], "caution": "Some of these results are doubtful; see the notes after them.", "structure": {"cell": {"a": 3.133, "c": 4.983}, "sites": [["Nb", "2d", "1/3", "2/3", 0.2504], ["C", "1a", 0, 0, 0]], "relaxed_in": "r²SCAN", "starting_structure": "a calculated one from the Materials Project"}, "values": {"barrier_in_all_three_directions_eV": 4.48, "hops_calculated_in_DFT": [{"between": "two Nb sites", "length_Å": 3.08, "saddle_above_the_lowest_form_eV": 4.48}], "neighbours_of_the_moving_atom": {"at_the_limiting_saddle": "2 C at 1.98 Å, 2 more C at 2.58 Å and 4 Nb at 2.78 Å", "nearest_other_atom_there": "Nb at 3.56 Å", "nearest_C_there_had_they_not_moved": "1.57 Å", "nearest_C_when_it_is_on_its_lattice_site": "3 at 2.20 Å"}, "size_correction_in_the_barrier_eV": -0.23, "by_the_learned_potential_alone": {"barrier_in_all_three_directions_eV": 4.29, "energies_along_the_limiting_hop_without_size_correction_eV": [0.0, 1.11, 3.48, 4.51, 3.17, 0.98, 0.04], "limiting_hop_bows_by_Å": 0.0}}, "ground_state": {"method": "r²SCAN", "program": "dft", "energy_above_hull_meV_per_atom": 11, "magnetic_order": "none"}, "notes_on_the_results": {"notes": ["The path also needs 1 other kind of hop, with a lower saddle, which this calculation left to the potential.", "On the potential's vacancy and saddle, r²SCAN found forces of 0.19 eV/Å (rms). Relaxing them in r²SCAN moved atoms by up to 0.03 Å. That took 1 step for the vacancy and 1 step for the saddle.", "Of 5 candidate hops, the potential has a finished band for 3. The search dropped 2 of the 5 beforehand, for lying over about 5 eV halfway or for sliding to another resting place. With no correction for the cell's size, it has the limiting hop's top at 4.51 eV. The lowest hops that this calculation left to the potential are one of 3.08 Å, with its top at 2.86 eV; one of 3.13 Å along a, at 3.34 eV.", "The easiest path, which crosses the crystal in the ab plane, takes 2.47 eV, by a calculation that rests partly on structures which only the potential relaxed.", "The potential's own barrier is rough, as any over 3 eV is, since a potential learns few cells that are so squeezed.", "In the supercell the potential has 2.86 eV for the saddle that limits its own easiest path, and on the same structures, with no atom moved, a second potential, PET-OMat, has 2.91 eV.", "The remaining notes are on the crystal's structure and ground state.", "The crystal lies 11 meV per atom above another structure of this formula, one from the Materials Project in space group Pnma."]}, "run_times": {"this_property": ["The learned potential PET-MAD, relaxations and nudged elastic bands for a vacancy's hops, then single points of the smaller cell in PET-OMat (53 atoms, at least 3 paths, minima and saddles relaxed again with 323 atoms): 2.8 min on 16 vCPUs (AMD EPYC).", "The learned potential PET-MAD, finite-difference Hessian to precondition DFT's steps, 2 runs (53 atoms): 47 to 49 s each on 4 vCPUs (AMD EPYC).", "r²SCAN single point, 5 runs (53 atoms, 5×5×5 k-mesh): 36 s to 2.5 min each on 16 vCPUs, summing to 5.8 min.", "Together these used 2.4 vCPU-hours."]}}